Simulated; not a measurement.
{"formula": "Sc2V4Fe3C3", "space_group": "C2/c", "property": "electric field gradients and quadrupole couplings", "method": {"name": "r²SCAN", "program": "dft", "known_error": "In our tests on 74 crystals, none a known magnet or with a U, 83 quadrupole couplings lay typically 10% from the measured ones, but small ones can be far off, and in four salts with nearly degenerate d orbitals Fe's Mössbauer splittings were mostly 1.6 to 3 times too large."}, "notes": ["The gradients are for atoms at rest. Vzz is the tensor's principal value of largest size. A coupling is the size of eQVzz/h, for the isotope's tabulated quadrupole moment Q (Stone, IAEA, INDC(NDS)-0833, 2021). A site's number counts its element's sites in the structure's order.", "The gradients are those of the magnetic state, whose order, uneven filling of the orbitals or slight distortion can give a site a gradient or an asymmetry that the structure's symmetry forbids. Where it makes a site's atoms differ, the largest is given. An NQR line leaves out the hyperfine field of that order, which would split it.", "The remaining notes are on the crystal's structure and ground state.", "r²SCAN puts the magnetic metals Cr, Fe and Co too low in energy beside many of their compounds, so one that has been made can seem unstable, most of all where that element is among its competing phases.", "r²SCAN can give a metal moments that are too large, or that the real one lacks, and can choose the wrong order."], "caution": "Some of these results are doubtful; see the notes after them.", "structure": {"cell": {"a": 8.9, "b": 5.143, "c": 13.18, "beta": 103.28}, "sites": [["Sc", "8f", 0.0407, 0.0821, 0.8795], ["V", "8f", 0.11, 0.4068, 0.0816], ["V", "8f", 0.2278, 0.4204, 0.4186], ["Fe", "4e", 0, 0.4213, 0.25], ["Fe", "8f", 0.2476, 0.1607, 0.2499], ["C", "4c", 0.25, 0.25, 0], ["C", "8f", 0.0863, 0.2592, 0.4999]], "relaxed_in": "r²SCAN", "starting_structure": "a calculated one from the Open Quantum Materials Database"}, "values": {"sites": {"Sc": {"Vzz_1e21_V_per_m2": -1.04, "asymmetry": 0.62, "isotope": "45Sc", "quadrupole_coupling_size_MHz": 5.54, "highest_NQR_line_MHz": 1.14}, "V1": {"Vzz_1e21_V_per_m2": -2.1, "asymmetry": 0.19, "Vzz_axis": "at 70° to its shortest bond (to C)", "isotope": "51V", "quadrupole_coupling_size_MHz": 2.64, "highest_NQR_line_MHz": 0.563}, "V2": {"Vzz_1e21_V_per_m2": -2.14, "asymmetry": 0.23, "Vzz_axis": "at 71° to its shortest bond (to C)", "isotope": "51V", "quadrupole_coupling_size_MHz": 2.69, "highest_NQR_line_MHz": 0.574}, "Fe1": {"Vzz_1e21_V_per_m2": -2.77, "asymmetry": 0.98}, "Fe2": {"Vzz_1e21_V_per_m2": -3.06, "asymmetry": 0.87}, "C1": {"Vzz_1e21_V_per_m2": 1.09, "asymmetry": 0.23}, "C2": {"Vzz_1e21_V_per_m2": -0.84, "asymmetry": 0.27}}}, "ground_state": {"method": "r²SCAN", "program": "dft", "energy_above_hull_meV_per_atom": 16, "magnetic_order": "antiferromagnetic", "kind_of_order_is_decided_in_this_method": false}, "notes_on_the_results": {"notes": ["By Löwdin's projections, V1's d orbitals hold 3.89 electrons, and dxy + dx²−y² − (dxz + dyz)/2 − dz² is −0.04, with z along the axis of Vzz; V2's d orbitals hold 3.89 electrons, and dxy + dx²−y² − (dxz + dyz)/2 − dz² is −0.05, with z along the axis of Vzz. These counts move charge from anions to cations, so they compare only between sites with like neighbours, and to about 0.03 electron. A positive imbalance makes Vzz more positive, but uneven p orbitals, which aren't counted, often outweigh it.", "At Sc, Fe1, Fe2, C1 and C2, a coarser mesh of k-points may change the gradient by up to a quarter, or by 0.04 × 10²¹ V/m² where it is small.", "Where the asymmetry is near 1, Vzz's sign and axis say little.", "The remaining notes are on the crystal's structure and ground state.", "The magnetic order is undecided, since the lowest states are too close to rank with confidence."]}, "run_times": {"this_property": ["r²SCAN single point with electric field gradients, 2 runs (24 atoms, spin-polarised): 2.6 min (300 k-points) and 4.0 min (676 k-points) on 16 vCPUs (AMD EPYC).", "r²SCAN single point (24 atoms, 300 k-points, spin-polarised): 4.7 min on 16 vCPUs (Intel Xeon).", "Together these used 3.0 vCPU-hours."]}}